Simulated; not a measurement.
{"formula": "HfZrFeIr", "space_group": "F-43m", "property": "Bader charges", "method": {"name": "r²SCAN, with Bader's analysis of the density", "program": "our DFT code", "known_error": "In our tests on over 100 crystals, our DFT code's and VASP's mean charges of an element differed by 0.01 e in the median, and by about 0.3 e at most, in perchlorates, where our DFT code's match a calculation with all the electrons."}, "notes": ["A Bader charge is not an oxidation state: in a salt it's usually smaller, and in an alloy it also counts how the atoms share the space.", "Our own script averages the atoms' charges, and gives any maximum of the density on a bond between two like atoms of a non-metal or metalloid to those atoms.", "Electrons between the atoms, as in an electride, count as an atom's unless the density has a maximum there.", "The values leave out spin–orbit coupling.", "The remaining notes are on the crystal's structure and ground state.", "r²SCAN puts the magnetic metals Cr, Fe and Co too low in energy beside many of their compounds, so one that has been made can seem unstable, most of all where that element is among its competing phases.", "r²SCAN can give a metal moments that are too large, or that the real one lacks, and can choose the wrong order."], "values": {"mean_charges_e": {"Hf": 1.53, "Zr": 1.56, "Fe": -0.72, "Ir": -2.36}, "mean_basin_volumes_Å3": {"Hf": 13.5, "Zr": 13.1, "Fe": 16.1, "Ir": 25.2}}, "structure": {"cell": {"a": 6.476}, "sites": [["Hf", "4a", 0, 0, 0], ["Zr", "4b", 0.5, 0.5, 0.5], ["Fe", "4c", 0.25, 0.25, 0.25], ["Ir", "4d", 0.75, 0.75, 0.75]], "relaxed_in": "r²SCAN", "starting_structure": "a calculated one from the Alexandria database"}, "ground_state": {"method": "r²SCAN", "program": "our DFT code", "energy_above_hull_meV_per_atom": 55, "magnetic_order": "ferromagnetic"}, "run_times": {"this_property": ["Our DFT code, r²SCAN single point with Bader charges (4 atoms, 3,456 k-points, spin-polarised): 53 s on 4 vCPUs (AMD EPYC)."]}}